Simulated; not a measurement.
{"formula": "Ba3Si4P6", "space_group": "P2_1/m", "property": "point defect", "of": {"defect": "N on P's site", "site": ["P", "4f", 0.2936, 0.0023, 0.1822]}, "method": {"name": "HSE06 supercell at one k-point, with the atoms held where r²SCAN left them after a search in PBEsol, and corrected for its size", "program": "VASP 6.6.1, with our DFT code for the band gap and the permittivities, and pydefect 0.10.1 for the correction", "known_error": "This sort of defect wasn't checked systematically, but donors' levels deeper than 0.1 eV were 0.3 eV from measured ones on average, and anion vacancies' 0.5 eV."}, "notes": ["VASP then ran HSE06 on one of the defect's structures and on the perfect cell, with the atoms held. Those are the states that were stable in r²SCAN or might become so, and the hybrid hasn't tested any other charge. The valence-band top is the perfect cell's highest level, moved by r²SCAN's step from its k-point to the true top, and the gap of 1.1 eV is HSE06's by our DFT code.", "An electron that might trap itself beside it wasn't sought. Only the nearest neighbours are listed, so longer bonds may be left out."], "structure": {"cell": {"a": 7.548, "b": 7.334, "c": 11.597, "beta": 99.36}, "sites": [["Ba", "2e", 0.0016, 0.25, 0.0062], ["Ba", "2e", 0.4124, 0.25, 0.6481], ["Ba", "2e", 0.9083, 0.25, 0.6371], ["Si", "2e", 0.3228, 0.25, 0.2974], ["Si", "2e", 0.8261, 0.25, 0.2974], ["Si", "4f", 0.4773, 0.5785, 0.9097], ["P", "2e", 0.1036, 0.25, 0.413], ["P", "2e", 0.6031, 0.25, 0.4133], ["P", "4f", 0.2024, 0.5022, 0.8178], ["P", "4f", 0.2936, 0.0023, 0.1822]], "relaxed_in": "r²SCAN", "starting_structure": "a measured one from the Crystallography Open Database"}, "values": {"host_band_gap_eV": 1.08, "stable_charges": [0], "transition_levels": []}, "ground_state": {"method": "r²SCAN", "program": "our DFT code", "energy_above_hull_meV_per_atom": 0, "magnetic_order": "none"}, "notes_on_the_results": {"notes": ["Charges from +2 to −2 were calculated, in a supercell of 52 atoms whose images lie 10.5 Å apart. There, at one mean-value k-point, away from Γ, VASP relaxed 18 defect structures with PBEsol, and then, with r²SCAN, the best at each charge that the defect held. A relaxation stops, often at its first step in the second functional, once it is predicted to gain under 4 meV more in the first or 8 meV in the second, and that gain is counted. One that runs out of steps may have up to 50 meV left. The size correction (after Kumagai and Oba) uses a static permittivity of 15 to 92 by axis. Of three sites it is on the one that is lowest at a charge of 0, by 0.06 and 0.58 eV in PBEsol. Its other charges were started only there, and on another site its levels may differ. Of the four sites that P has, only three were calculated.", "The defect is neutral at every Fermi level, with no level found in the gap. No positive state was found to be stable in the gap. No negative state was found to be stable in the gap.", "Counting from the valence-band top, the study from r²SCAN's energies, in the same gap, has no level in the gap.", "At a charge of 0, it has 2 Si at 1.74 Å, where P had 2 Si at 2.24 Å, and lies 0.5 Å off the site.", "The remaining notes are on the crystal's structure and ground state.", "At its size, the gap in r²SCAN is typically 20 to 40% too narrow, by our tests, and can be under half the real one."]}, "run_times": {"this_property": ["Our DFT code, r²SCAN single point (26 atoms, 18 k-points): 10 s on 4 vCPUs (Intel Xeon 6975P-C).", "Our DFT code, HSE06 single point with band energies (26 atoms, 24 k-points, bands at 1 k-point): 2.7 min on 32 vCPUs (Intel Xeon).", "Our DFT code, r²SCAN single point with band energies (26 atoms, 32 k-points, bands at 4 k-points): 23 s on 4 vCPUs (Intel Xeon Platinum 8488C).", "Our DFT code, r²SCAN DFPT Γ-point phonons, permittivity and Born charges with their ground state (26 atoms, 60 k-points, further k-points of its own for the field's response): 5.7 min on 16 vCPUs (AMD EPYC).", "Our DFT code, r²SCAN DFPT Γ-point phonons with their ground state (26 atoms, 224 k-points): 13 s on one H100 GPU.", "pydefect, finite-size charge corrections, 21 runs: 2 to 11 s each on 4 vCPUs (AMD EPYC), summing to 84 s.", "Its runs, timed or not, include those on the perfect crystal, and the semilocal search for the defect's structures."]}}